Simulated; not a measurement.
{"formula": "SrTiO3", "space_group": "Pm-3m", "property": "the elastic constants, and the bulk, shear and Young's moduli", "method": {"name": "small strains, starting from the crystal as relaxed in revPBE+D3", "program": "our DFT code", "run_in": "revPBE+D3", "as_run": ["Our DFT code strained the relaxed crystal, in revPBE+D3."], "in_general": "The cell is strained slightly along each independent direction, its atoms are relaxed, and the elastic constants are read from the stresses, in the ground state's own method and magnetic order. The moduli are Hill's means for a dense polycrystal at 0 K. They say how a perfect crystal gives at first, and nothing of when it yields or breaks. Our DFT code, VASP or ABINIT gives the forces and stresses, and our own scripts fit the constants to them. Outside our DFT code they also relax the atoms, and they correct VASP's stress for its cutoff."}, "notes": ["Our DFT code strained the relaxed crystal, in revPBE+D3."], "values": {"bulk_modulus_in_GPa": 174, "shear_modulus_in_GPa": 115, "Young's_modulus_in_GPa": 282}, "structure": {"cell": {"a": 3.911}, "sites": [["Sr", "1a", 0, 0, 0], ["Ti", "1b", 0.5, 0.5, 0.5], ["O", "3c", 0, 0.5, 0.5]], "relaxed_in": "revPBE+D3", "starting_structure": "a measured one from the Crystallography Open Database"}, "notes_on_the_results": {"notes": ["Elastic constants in GPa (atoms relaxed under strains of about 1%): C₁₁ = 331, C₁₂ = 95.7, C₄₄ = 113.", "A polycrystal, by Hill's mean: bulk modulus 174 GPa, shear modulus 115 GPa, Young's modulus 282 GPa, Poisson's ratio 0.23."]}, "run_times": {"this_calculation": ["Our DFT code, revPBE+D3 relaxation in a fixed cell for the elastic constants, 2 runs (5 atoms, 500 k-points, 1 step): 6 to 7 s each on 4 vCPUs (Intel Xeon)."]}}